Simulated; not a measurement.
{"formula": "VSe2", "space_group": "P-3m1", "property": "the optical frequencies, with the atoms that move in each", "method": {"name": "lattice dynamics at Γ, starting from the crystal as relaxed in PBE", "program": "our DFT code", "run_in": "PBE", "as_run": ["Our DFT code calculated the vibrations at Γ by perturbation theory in PBE, for the relaxed crystal, in its magnetic order."], "in_general": "The harmonic frequencies at the zone centre of the primitive cell are calculated in the ground state's own method and magnetic order, for a metal or an insulator. They leave out the longitudinal shift, anharmonicity and the rest of the zone, so they can't show that a crystal is stable. Against 15 or more crystals' measurements, r²SCAN's and HSE06's highest frequency was typically 2 or 3% off, more if soft. Our DFT code gives the force constants, or VASP the forces on displaced atoms, from which our own scripts take them. The scripts impose the crystal's symmetry and the acoustic sum rule, and find the modes.", "caveats": ["The ground state's runs didn't search the filling of the open d or f shell, so a state of lower energy, perhaps with a gap, may have been missed."]}, "notes": ["Our DFT code calculated the vibrations at Γ by perturbation theory in PBE, for the relaxed crystal, in its magnetic order."], "values": {"lowest_optical_vibration_at_Γ_in_cm⁻¹": 139, "highest_vibration_at_Γ_without_the_longitudinal_shift_in_cm⁻¹": 341}, "structure": {"cell": {"a": 3.341, "c": 7.054}, "sites": [["V", "1a", 0, 0, 0], ["Se", "2d", "1/3", "2/3", 0.2235]], "relaxed_in": "PBE", "starting_structure": "a calculated one from the Materials Project"}, "notes_on_the_results": {"notes": ["Optical vibrations at Γ in cm⁻¹, each with the element that has the largest share of its kinetic energy: 139 (×2, 100% Se), 188 (×2, 76% V), 205 (100% Se), 341 (76% V).", "Each element's frequency in cm⁻¹, if one of its atoms moved in every primitive cell, all in step, with the other atoms held, as a root mean square over sites and directions: V 217 and Se 145. That leaves out the forces between an atom and its own copies, the nearest 3.3 Å away, so an atom that moved alone could be far faster. The root mean square of all the frequencies at Γ, with the three acoustic ones as zero, is 173 cm⁻¹."]}, "run_times": {"this_calculation": ["Our DFT code, PBE DFPT Γ-point phonons with their ground state (6 atoms, 900 k-points, spin-polarised): 2.6 min on 16 vCPUs (AMD EPYC)."]}}